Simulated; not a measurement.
{"formula": "YRuGe", "space_group": "I4/mmm", "property": "Mössbauer parameters", "of": {"nucleus": "99Ru"}, "method": {"name": "r²SCAN", "program": "dft", "known_error": "In our tests its isomer shifts missed 11 measured ones by 0.06 mm/s on average, of a range of 1.9."}, "notes": ["The parameters are for atoms at rest. Velocities are for the γ ray of 89.4 keV. The coupling is eQVzz, for the excited level's tabulated quadrupole moment Q of +231 mb (Stone, IAEA, INDC(NDS)-0833, 2021).", "The isomer shift is against Ru metal, from the density at the nucleus by a straight line that is fitted to the measured shifts of 11 sites. Four of those are complex ions, which we calculated in salts of our own choice. We haven't compared this nucleus's calculated couplings with measured ones."], "structure": {"cell": {"a": 4.204, "c": 13.449}, "sites": [["Y", "4e", 0, 0, 0.147], ["Ru", "4c", 0, 0.5, 0], ["Ge", "4e", 0, 0, 0.388]], "relaxed_in": "r²SCAN", "starting_structure": "a calculated one from the Open Quantum Materials Database"}, "values": {"sites": {"Ru": {"isomer_shift_mm_per_s": -0.3, "quadrupole_coupling_mm_per_s": 0.35, "Vzz_1e21_V_per_m2": 4.48, "asymmetry": 0.02, "Vzz_axis": "along c"}}}, "ground_state": {"method": "r²SCAN", "program": "dft", "energy_above_hull_meV_per_atom": 0, "magnetic_order": "none"}, "notes_on_the_results": {"notes": ["By Löwdin's projections, Ru's d orbitals hold 7.41 electrons, and dxy + dx²−y² − (dxz + dyz)/2 − dz² is −0.13, with z along the axis of Vzz. These counts move charge from anions to cations, so they compare only between sites with like neighbours, and to about 0.03 electron. A positive imbalance makes Vzz more positive, but uneven p orbitals, which aren't counted, often outweigh it."]}, "run_times": {"this_property": ["r²SCAN single point with electric field gradients (6 atoms, 3,200 k-points): 11 s on 16 vCPUs (AMD EPYC).", "r²SCAN single point with electric field gradients (6 atoms, 1,728 k-points): 26 s on 4 vCPUs (AMD EPYC).", "r²SCAN single point (6 atoms, 800 k-points): 20 s on 4 vCPUs (AMD EPYC).", "Together these used 6.0 vCPU-minutes."]}}